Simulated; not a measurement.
{"formula": "CoRh2Ir", "space_group": "Cm", "property": "Bader charges", "method": {"name": "r²SCAN, with Bader's analysis of the density", "program": "our DFT code", "known_error": "In our tests on over 100 crystals, our DFT code's and VASP's mean charges of an element differed by 0.01 e in the median, and by about 0.3 e at most, in perchlorates, where our DFT code's match a calculation with all the electrons."}, "notes": ["A Bader charge is not an oxidation state: in a salt it's usually smaller, and in an alloy it also counts how the atoms share the space.", "Our own script averages the atoms' charges, and gives any maximum of the density on a bond between two like atoms of a non-metal or metalloid to those atoms.", "Electrons between the atoms, as in an electride, count as an atom's unless the density has a maximum there.", "The values leave out spin–orbit coupling.", "The remaining notes are on the crystal's structure and ground state.", "r²SCAN puts the magnetic metals Cr, Fe and Co too low in energy beside many of their compounds, so one that has been made can seem unstable, most of all where that element is among its competing phases.", "r²SCAN can give a metal moments that are too large, or that the real one lacks, and can choose the wrong order."], "structure": {"cell": {"a": 8.777, "b": 2.672, "c": 4.608, "beta": 100.39}, "sites": [["Co", "2a", 0, 0, 0], ["Rh", "2a", 0.2514, 0, 0.7575], ["Rh", "2a", 0.4973, 0, 0.4962], ["Ir", "2a", 0.7467, 0, 0.25]], "relaxed_in": "r²SCAN", "starting_structure": "a calculated one from the Alexandria database"}, "values": {"mean_charges_e": {"Co": 0.47, "Rh": -0.09, "Ir": -0.29}, "mean_basin_volumes_Å3": {"Co": 10.2, "Rh": 13.8, "Ir": 15.4}}, "ground_state": {"method": "r²SCAN", "program": "our DFT code", "energy_above_hull_meV_per_atom": 41, "magnetic_order": "antiferromagnetic"}, "run_times": {"this_property": ["Our DFT code, r²SCAN single point with Bader charges (16 atoms, 1,080 k-points, spin-polarised): 5.8 min on 16 vCPUs (Intel Xeon)."]}}